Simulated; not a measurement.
{"formula": "K3Br2F", "space_group": "Pnma", "property": "electric field gradients and quadrupole couplings", "method": {"name": "r²SCAN+rVV10", "program": "dft", "known_error": "In our tests on 74 crystals, 83 quadrupole couplings of various elements lay typically 10% from the measured ones, and within 25% four times in five, though small ones can be far off."}, "notes": ["The gradients are for atoms at rest. Vzz is the tensor's principal value of largest size. A coupling is the size of eQVzz/h, for the isotope's tabulated quadrupole moment Q (Stone, IAEA, INDC(NDS)-0833, 2021). A site's number counts its element's sites in the structure's order.", "The remaining notes are on the crystal's structure and ground state.", "The gap of a halide in r²SCAN+rVV10 is typically 25 to 35% too narrow, by our tests."], "caution": "Some of these results are doubtful; see the notes after them.", "structure": {"cell": {"a": 12.466, "b": 4.439, "c": 13.045}, "sites": [["K", "4c", 0.0616, 0.25, 0.1481], ["K", "4c", 0.2232, 0.25, 0.7953], ["K", "4c", 0.358, 0.25, 0.0544], ["Br", "4c", 0.3334, 0.25, 0.4861], ["Br", "4c", 0.4887, 0.25, 0.8321], ["F", "4c", 0.2491, 0.25, 0.2103]], "relaxed_in": "r²SCAN+rVV10", "starting_structure": "a calculated one from the Alexandria database"}, "values": {"sites": {"K1": {"Vzz_1e21_V_per_m2": -2.41, "asymmetry": 0.45, "isotope": "39K", "quadrupole_coupling_size_MHz": 3.51, "highest_NQR_line_MHz": 1.82}, "K2": {"Vzz_1e21_V_per_m2": -4.21, "asymmetry": 0.24, "isotope": "39K", "quadrupole_coupling_size_MHz": 6.14, "highest_NQR_line_MHz": 3.1}, "K3": {"Vzz_1e21_V_per_m2": -2.7, "asymmetry": 0.18, "isotope": "39K", "quadrupole_coupling_size_MHz": 3.93, "highest_NQR_line_MHz": 1.98}, "Br1": {"Vzz_1e21_V_per_m2": -1.86, "asymmetry": 0.85, "Vzz_axis": "at 48° to its shortest bond (to K)", "isotope": "79Br", "quadrupole_coupling_size_MHz": 13.9, "highest_NQR_line_MHz": 7.74}, "Br2": {"Vzz_1e21_V_per_m2": 3.16, "asymmetry": 0.84, "Vzz_axis": "along c", "isotope": "79Br", "quadrupole_coupling_size_MHz": 23.6, "highest_NQR_line_MHz": 13.1}, "F": {"Vzz_1e21_V_per_m2": -0.44, "asymmetry": 0.16}}}, "ground_state": {"method": "r²SCAN+rVV10", "program": "dft", "energy_above_hull_meV_per_atom": 46, "magnetic_order": "none"}, "notes_on_the_results": {"notes": ["By Löwdin's projections, Br1's p orbital along the axis of Vzz holds 1.92 electrons, and the two across it 1.92 each on average; Br2's p orbital along the axis of Vzz holds 1.92 electrons, and the two across it 1.93 each on average. These counts move charge from anions to cations, so they compare only between sites with like neighbours, and to about 0.03 electron. In our tests an imbalance of under 0.2 electron followed the gradient poorly.", "Where the asymmetry is near 1, Vzz's sign and axis say little."]}, "run_times": {"this_property": ["r²SCAN+rVV10 single point with electric field gradients (24 atoms, 48 k-points): 16 s on 16 vCPUs (Intel Xeon).", "r²SCAN+rVV10 single point (24 atoms, 48 k-points): 27 s on 16 vCPUs (Intel Xeon).", "Together these used 11 vCPU-minutes."]}}